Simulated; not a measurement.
{"formula": "Hf2TiPd4P4", "space_group": "Pm", "property": "relaxed structure and formation energy", "method": {"name": "r²SCAN", "program": "dft", "known_error": "On compounds other than oxides and halides in our tests, it missed measured formation enthalpies by 0.06 eV per atom and volumes by 1.6% on average. Its competing phases and elements may have used any of our builds. Put on one zero, their energies agreed within 0.13 meV per atom in nine of ten, but about one magnetic run in fifty ended in another state."}, "notes": ["A learned potential took the relaxation's first steps, and DFT finished it. No distortion of lower symmetry was looked for, except any that an order of spins or orbitals brings, so the crystal may be unstable against one.", "The values with spin–orbit coupling rest on a further run, with no atom moved. All the others leave it out.", "The hull is built from a list of measured and predicted phases of these elements, in the same method. Most of those were relaxed by a learned potential and then loosely by DFT, which in a few left the potential's cell as it was.", "In our tests the cohesive energies of 22 transition metals missed by 0.4 eV per atom on average, and a compound carries its elements' errors in proportion.", "The states at the Fermi level are averaged over about 0.1 eV.", "A label such as Hf1 counts that element's sites, in the structure's order.", "Our list of phases has no other structure of this formula, so none was compared."], "structure": {"cell": {"a": 6.364, "b": 3.747, "c": 7.43, "beta": 91.13}, "sites": [["Hf", "1a", 0, 0, 0], ["Hf", "1b", 0.0768, 0.5, 0.3714], ["Ti", "1a", 0.501, 0, 0.859], ["Pd", "1a", 0.3953, 0, 0.257], ["Pd", "1a", 0.8874, 0, 0.6236], ["Pd", "1b", 0.1815, 0.5, 0.7448], ["Pd", "1b", 0.6823, 0.5, 0.124], ["P", "1a", 0.312, 0, 0.5682], ["P", "1a", 0.794, 0, 0.309], ["P", "1b", 0.2929, 0.5, 0.0563], ["P", "1b", 0.7648, 0.5, 0.8076]], "relaxed_in": "r²SCAN", "before_relaxation": {"source": "a calculated one from the Open Quantum Materials Database", "space_group": "Pm", "cell": {"a": 6.368, "b": 3.766, "c": 7.477, "beta": 91.13}, "sites": [["Hf", "1a", 0, 0, 0], ["Hf", "1b", 0.0766, 0.5, 0.3713], ["Ti", "1a", 0.5002, 0, 0.8621], ["Pd", "1a", 0.3946, 0, 0.2582], ["Pd", "1a", 0.8849, 0, 0.6235], ["Pd", "1b", 0.182, 0.5, 0.7441], ["Pd", "1b", 0.6828, 0.5, 0.1251], ["P", "1a", 0.3138, 0, 0.5697], ["P", "1a", 0.794, 0, 0.309], ["P", "1b", 0.293, 0.5, 0.0559], ["P", "1b", 0.765, 0.5, 0.8088]]}}, "values": {"formation_energy_eV_per_atom": -0.97, "energy_above_hull_meV_per_atom": 19, "cohesive_energy_eV_per_atom": 5.28, "band_gap_eV": 0.0, "states_at_fermi_level_per_eV_per_atom": 0.1, "unenhanced_sommerfeld_coefficient_mJ_per_K2_per_mol_of_atoms": 0.24, "density_g_per_cm3": 8.95, "volume_Å3_per_atom": 16.1, "magnetic_order": "none", "formation_energy_with_spin_orbit_eV_per_atom": -0.967, "band_gap_with_spin_orbit_eV": 0.0, "states_at_fermi_level_with_spin_orbit_per_eV_per_atom": 0.1, "dimensions_of_bonding": 3, "is_polar": true, "nearest_neighbours_Å": {"Pd–P": 2.38, "Ti–P": 2.45, "Hf–P": 2.63}, "neighbours": {"Hf1": "5 P (3 at 2.67 and 2 at 2.78 Å), 6 Pd (1 at 2.87, 4 at 2.92 and 1 at 3.13 Å), 2 Ti at 3.32 and 3.38 Å and 2 Hf at 3.36 Å", "Hf2": "5 P (2 at 2.63, 1 at 2.74 and 2 at 2.79 Å), 6 Pd at 2.84 to 3.08 Å and 2 Hf at 3.36 Å", "Ti": "5 P (1 at 2.45, 2 at 2.55 and 2 at 2.74 Å), 6 Pd (2 at 2.88, 2 at 2.94 and 2 at 3.05 Å) and 2 Hf at 3.32 and 3.38 Å", "Pd1": "4 P (1 at 2.38, 2 at 2.47 and 1 at 2.56 Å), 2 Pd at 2.81 Å, 3 Hf (2 at 2.90 and 1 at 3.13 Å) and 1 Ti at 3.05 Å [PdP₄ tetrahedron, angles 95 to 122°]", "Pd2": "4 P (1 at 2.40, 2 at 2.46 and 1 at 2.74 Å), 2 Pd at 2.78 Å, 3 Hf (1 at 2.87 and 2 at 2.93 Å) and 1 Ti at 3.05 Å", "Pd3": "4 P (1 at 2.41, 2 at 2.44 and 1 at 2.70 Å), 2 Pd at 2.78 Å, 3 Hf (1 at 2.84 and 2 at 2.92 Å) and 2 Ti at 2.88 Å", "Pd4": "4 P (3 at 2.42 and 1 at 2.52 Å), 2 Pd at 2.81 Å, 3 Hf (2 at 2.92 and 1 at 3.08 Å) and 2 Ti at 2.94 Å [PdP₄ tetrahedron, angles 92 to 119°]", "P1": "4 Pd (1 at 2.38, 2 at 2.44 and 1 at 2.74 Å), 1 Ti at 2.45 Å and 2 Hf at 2.79 Å", "P2": "4 Pd (1 at 2.40, 2 at 2.42 and 1 at 2.56 Å) and 3 Hf (2 at 2.63 and 1 at 2.67 Å)", "P3": "4 Pd (1 at 2.41, 2 at 2.47 and 1 at 2.52 Å), 3 Hf (2 at 2.67 and 1 at 2.74 Å) and 2 Ti at 2.74 Å", "P4": "4 Pd (1 at 2.42, 2 at 2.46 and 1 at 2.70 Å), 2 Ti at 2.55 Å and 2 Hf at 2.78 Å"}, "shortest_distances_of_other_pairs_Å": {"Ti–Ti": 3.75}, "lowest_mixture_of_other_formulas": [{"formula": "Pd3P", "space_group": "Pnma", "share_of_atoms": 0.364, "formation_energy_eV_per_atom": -0.509, "structure_is_from": "the Materials Project"}, {"formula": "HfP", "space_group": "P6_3/mmc", "share_of_atoms": 0.327, "formation_energy_eV_per_atom": -1.437, "structure_is_from": "the Materials Project"}, {"formula": "TiP", "space_group": "P6_3/mmc", "share_of_atoms": 0.182, "formation_energy_eV_per_atom": -1.314, "structure_is_from": "the Materials Project"}, {"formula": "HfPd5P", "space_group": "P4/mmm", "share_of_atoms": 0.127, "formation_energy_eV_per_atom": -0.747, "structure_is_from": "Alexandria"}], "energy_above_that_mixture_meV_per_atom": 19}, "notes_on_the_results": {"notes": ["Through its 5 P, Hf1 shares edges with 4 Hf, 2 Ti and 6 Pd, and corners with 4 Ti and 8 Pd. Through its 5 P, Hf2 shares edges with 4 Hf and 6 Pd, and corners with 4 Ti and 8 Pd. Through its 5 P, Ti shares edges with 2 Hf, 2 Ti and 6 Pd, and corners with 8 Hf and 8 Pd. Through its 4 P, each Pd shares edges with 3 Hf, 1 to 2 Ti and 2 Pd, and corners with 3 to 5 Hf, 0 to 3 Ti and 8 Pd (Pd–P–Pd 98 to 130°).", "The formation energy is relative to hcp Hf, ω-Ti (lower in r²SCAN than its usual form), fcc Pd (ferromagnetic in r²SCAN, unlike the real metal; the moments lower that metal by about 10 meV per Pd atom) and black P (measured enthalpies usually start from red P or else from white P, which lies higher).", "No lower state came from starting with parallel or opposed spins.", "It has no gap, as the valence and conduction bands overlap, by at least 0.23 eV.", "With spin–orbit coupling it has no gap, as the valence and conduction bands overlap by at least 0.19 eV. Without it there is none, as they overlap by at least 0.23 eV. The two overlaps come from different k-points, so a change in them needn't all be the coupling's."]}, "run_times": {"relaxation_and_ground_state": ["The learned potential PET-MAD, first guess at the structure, which DFT may not use (11 atoms): 18 s on 4 vCPUs (AMD EPYC).", "r²SCAN single point, 4 runs (11 atoms): from 22 s (180 k-points, light settings) to 27 s (224 k-points, light settings) on 4 vCPUs (AMD EPYC), summing to 1.7 min.", "r²SCAN single point, 8 runs: from 13 s (11 atoms, 192 k-points, spin-polarised, light settings) to 40 s (22 atoms, 112 k-points, spin-polarised, light settings) on 16 vCPUs (AMD EPYC), summing to 3.1 min.", "r²SCAN relaxation (11 atoms, 210 k-points, 6 steps): 28 s on 16 vCPUs (AMD EPYC).", "r²SCAN single point with band energies, 3 runs (11 atoms, 252 k-points): from 15 s (bands at 54 k-points) to 52 s (bands at 1,165 k-points) on 16 vCPUs (AMD EPYC), summing to 90 s.", "r²SCAN single point with band energies (11 atoms, 252 k-points, bands at 10 k-points): 37 s on 4 vCPUs (AMD EPYC).", "r²SCAN single point with density of states (11 atoms, 96 k-points, 768-point k-mesh for the density of states): 20 s on 16 vCPUs (AMD EPYC).", "r²SCAN+SOC single point with density of states (11 atoms, 96 k-points, 768-point k-mesh for the density of states): 59 s on 16 vCPUs (AMD EPYC).", "r²SCAN+SOC single point with band energies (11 atoms, 96 k-points, bands at 16 k-points): 26 s on 16 vCPUs (AMD EPYC).", "Together these used 2.0 vCPU-hours."]}}